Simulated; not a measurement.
{"formula": "ScHfGe4", "space_group": "Amm2", "property": "optical response and colour of a metal", "method": {"name": "r²SCAN", "program": "dft", "known_error": "In our tests on 21 metals, its reflectance near 633 nm missed the measured one by 4 percentage points in the median, but by 19 to 28 in copper, TiN and AuAl₂, and in an earlier test by 38 in VN."}, "notes": ["The spectrum is that of independent particles, without local fields or spin–orbit coupling. The free electrons' damping isn't calculated, but taken as 0.1 eV. The transitions between bands are smeared by 0.1 eV, and their lifetimes, which would smooth peaks and dips, are left out.", "A reflectance is a flat surface's at normal incidence, and the colour is that of its mirror reflection in daylight. They and ε are means over polarisations. The film is free-standing and has that mean ε, and the sunlight is AM1.5G. The sphere is far smaller than the wavelength, and a value for a range is a mean over photon energy.", "The lowest plasmon is taken as the first energy at which ε₁ rises through zero with an ε₂ under 2, or under 5 if that zero is sharp. The strongest peak of energy loss can lie far higher. Over 8 eV ε₁ often grazes zero, so the plasmon can be many eV wide, and another zero could have counted. Its energy hasn't been tested against measurement."], "structure": {"cell": {"a": 3.752, "b": 3.814, "c": 15.151}, "sites": [["Sc", "2a", 0, 0, 0], ["Hf", "2b", 0.5, 0, 0.2111], ["Ge", "2a", 0, 0, 0.3553], ["Ge", "2a", 0, 0, 0.6626], ["Ge", "2b", 0.5, 0, 0.5495], ["Ge", "2b", 0.5, 0, 0.8534]], "relaxed_in": "r²SCAN", "starting_structure": "a calculated one from the Materials Project"}, "values": {"unscreened_plasma_energy_of_free_electrons_eV": 4.42, "least_unscreened_plasma_energy_over_polarisations_eV": 2.91, "polarisation_of_plasmon_and_onset": "along b", "lowest_plasmon_eV": 17.74, "interband_onset_eV": null, "reflectance_percent": {"450 nm": 52, "550 nm": 55, "633 nm": 59, "650 nm": 60}, "permittivity_at_633_nm": {"ε1": -2.1, "ε2": 23}, "interband_ε2": {"0.5 eV": 58, "0.75 eV": 31, "1 eV": 36, "1.25 eV": 38, "1.5 eV": 33, "2 eV": 22, "3 eV": 19, "5 eV": 13}, "plasmonic_quality_−ε1/ε2_at_633_nm": 0.09, "colour_CIELAB": {"L*": 79, "a*": 2, "b*": 4, "C*": 4}, "sunlight_absorbed_by_an_opaque_piece_percent": 40, "daylight_through_a_10_nm_film_percent": 21, "width_of_hyperbolic_range_eV": 0.0, "absorption_of_a_small_sphere_in_water_um2_per_um3": {"400 to 700 nm": 13, "700 to 1350 nm": 3.8}, "mean_interband_ε2_from_800_to_2500_nm": 37}, "ground_state": {"method": "r²SCAN", "program": "dft", "energy_above_hull_meV_per_atom": 0, "magnetic_order": "none"}, "notes_on_the_results": {"notes": ["The free electrons' plasma energy is 4.42 eV (4.8 along a, 5.2 along b and 2.9 along c). The plasmon is given for light polarised along b, where the crystal conducts best. That polarisation's ε₁ first rises through zero at 2.54 eV, but with an ε₂ of 15 that is too damped to count as a plasmon. The lowest zero that is sharp, or has little loss, is the plasmon at 17.74 eV.", "For light polarised along b, the ε₂ of the transitions between bands is already over 1 at 0.3 eV, the lowest energy that is looked at, so no onset is given. A clear window, in which it stays under 1 just above the plasmon, is looked for only where the plasmon lies under 5 eV.", "At 633 nm, by axis, ε is −7.4 + 22i along a, −7.3 + 22i along b and 8.4 + 25i along c. Depending on the polarisation, it reflects 62% along a, 62% along b and 53% along c, a contrast of 9 points.", "The absorption of a small sphere of it in water has no strong, clear peak between 0.5 and 5 eV, but rises to 40 μm² per μm³ by 5 eV. The sphere's plasmon needs ε₁ near −3.5 and a small ε₂.", "From 0.67 eV to 2.53 eV, ε₁ is negative for one polarisation and positive for another, and that is the widest of several such stretches. But to count as hyperbolic it has to be larger in size than ε₂ in both, and no such range is 0.05 eV wide. Within that stretch it comes nearest at 0.77 eV, where ε is −4.1 + 43i along a, −27 + 42i along b and 13 + 20i along c."]}, "run_times": {"this_property": ["r²SCAN single point with independent-particle optics (6 atoms, 512 k-points, 43 empty bands, k·p interpolation between the k-points): 40 min on 4 vCPUs (AMD EPYC)."]}}